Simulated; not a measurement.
{"formula": "K4PuF10", "space_group": "C2/m", "property": "magnetic ground state among collinear orders", "method": {"name": "r²SCAN+U (U = 1 eV on Pu)", "program": "dft", "known_error": "Our tests don't give its error for the magnetic order of a compound of Np or Pu, and it can choose the wrong order, or give one to a crystal that really has none."}, "notes": ["The moments are spins alone, and a site's is that within a sphere whose radius is about 0.4 of its atom's shortest bond.", "A label such as F1 counts that element's sites, in the structure's order.", "The values with spin–orbit coupling rest on a further run, with no atom moved and the spins started along c. All the others leave it out. A small change in an actinide's spin doesn't show that the coupling matters little.", "The moments on plutonium are the spins alone, without the orbital moment, which opposes the spin and is usually as large or larger. The real moments on plutonium, and their order, may be quite different, or they may vanish.", "With spin–orbit coupling a gap in r²SCAN+U is usually too narrow, so it needn't be nearer the real one than the gap without."], "caution": "Some of these results are doubtful; see the notes after them.", "structure": {"cell": {"a": 13.288, "b": 5.767, "c": 9.312, "beta": 133.07}, "sites": [["K", "4i", 0.2185, 0, 0.8303], ["K", "4i", 0.3919, 0, 0.5912], ["Pu", "2a", 0, 0, 0], ["F", "4h", 0, 0.1738, 0.5], ["F", "8j", 0.0801, 0.2185, 0.9075], ["F", "8j", 0.1668, 0.2152, 0.2485]], "relaxed_in": "r²SCAN+U (U = 1 eV on Pu)", "starting_structure": "a calculated one from the Alexandria database"}, "values": {"magnetic_order": "antiferromagnetic", "kind_of_order_is_decided_in_this_method": false, "net_moment_μB_per_formula_unit": 0.0, "site_moments_μB": {"Pu": [2.78, -2.78], "F1": [0.48, -0.48]}, "with_spin_orbit": {"sizes_of_spin_moments_μB": {"Pu": 2.63, "F": {"from": 0.01, "to": 0.48}}}, "without_it_on_the_same_k_points": {"sizes_of_spin_moments_μB": {"Pu": 2.78, "F": {"from": 0.01, "to": 0.48}}}, "list_of_orders": [{"order": "the ground state's order (spins opposed in all of the Pu–Pu pairs at 5.77 Å, half at 7.24 Å and half at 7.39 Å)", "energy_meV_per_magnetic_atom": -0.3}, {"order": "the same order of the metal spins, with other directions of the spins on F (a net 0.0 μB per formula unit)", "energy_meV_per_magnetic_atom": -0.3}, {"order": "parallel spins, with other directions of the spins on F (a net 3.0 μB per formula unit)", "energy_meV_per_magnetic_atom": -0.3}, {"order": "spins opposed in half of the Pu–Pu pairs at 5.77 Å, 1/4 at 7.24 Å and 1/4 at 7.39 Å", "energy_meV_per_magnetic_atom": -0.1}, {"order": "parallel spins (a net 2.0 μB per formula unit)", "energy_meV_per_magnetic_atom": 0}]}, "ground_state": {"method": "r²SCAN+U", "program": "dft", "energy_above_hull_meV_per_atom": 19}, "notes_on_the_results": {"notes": ["By their coarse meshes of k-points, the list's energies can be several meV off.", "The lowest orders that were compared lie within 1 meV per magnetic atom of each other, so in this method the crystal would order only below about 10 K, if at all, unless other pairs of spins couple more strongly.", "The crystal's relaxation began in space group I4/m with 15 atoms in the primitive cell, and didn't keep that symmetry.", "The magnetic order is undecided, since the lowest states are too close to rank with confidence. One of them has a net moment of 3.0 μB per formula unit, and the values are for another. Spins are opposed in all of the Pu–Pu pairs at 5.77 Å and in half at 7.24 Å. The spins form alternating (110) layers, 5.0 Å apart.", "This is the lowest state found from 24 collinear starts. The list's distances and energies, per Pu, are from rougher runs with fewer k-points, on one structure close to the final one. With the two compared states relaxed and with the full k-points, this state lies 0.6 meV per Pu below parallel spins. In the rougher runs, an opposed order at −0.3 meV per Pu has a gap in r²SCAN+U that is 0.13 eV wider than parallel spins'. In the list, each spin on F was started as it lies to its nearest metal spin in this state, unless it has other directions. The list leaves out further states, from +0.1 up.", "The states in the list of orders may have different fillings of the f orbitals, and much of their differences in energy may not be a coupling of the spins.", "Parallel spins gain 359 meV per Pu on leaving the crystal's symmetry, under which the electrons share a degenerate level's orbitals equally. That comes from filling some of those orbitals rather than others, together with the distortion, and mostly from the filling if the atoms hardly move. The comparison of the orders allows for it.", "Spin–orbit coupling, which the search of orders leaves out, splits an f shell's levels by itself, so the real crystal may gain nothing by distorting.", "The electrons with a U may settle in several states, and this is the lowest that a search found in this cell."]}}